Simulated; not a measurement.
{"formula": "ScMgRh4In2", "space_group": "P4/mmm", "property": "Bader charges", "method": {"name": "r²SCAN, with Bader's analysis of the density", "program": "our DFT code", "known_error": "In our tests on over 100 crystals, our DFT code's and VASP's mean charges of an element differed by 0.01 e in the median, and by about 0.3 e at most, in perchlorates, where our DFT code's match a calculation with all the electrons."}, "notes": ["A Bader charge is not an oxidation state: in a salt it's usually smaller, and in an alloy it also counts how the atoms share the space.", "Our own script averages the atoms' charges, and gives any maximum of the density on a bond between two like atoms of a non-metal or metalloid to those atoms.", "Electrons between the atoms, as in an electride, count as an atom's unless the density has a maximum there."], "values": {"mean_charges_e": {"Sc": 1.6, "Mg": 1.6, "Rh": -1.04, "In": 0.48}, "mean_basin_volumes_Å3": {"Sc": 9.7, "Mg": 5.3, "Rh": 20.3, "In": 15.7}}, "structure": {"cell": {"a": 4.48, "c": 6.358}, "sites": [["Sc", "1a", 0, 0, 0], ["Mg", "1d", 0.5, 0.5, 0.5], ["Rh", "4i", 0, 0.5, 0.2524], ["In", "1b", 0, 0, 0.5], ["In", "1c", 0.5, 0.5, 0]], "relaxed_in": "r²SCAN", "starting_structure": "a calculated one from the Open Quantum Materials Database"}, "ground_state": {"method": "r²SCAN", "program": "our DFT code", "energy_above_hull_meV_per_atom": 0, "magnetic_order": "none"}, "run_times": {"this_property": ["Our DFT code, r²SCAN single point with Bader charges (8 atoms, 720 k-points): 17 s on 4 vCPUs (AMD EPYC)."]}}